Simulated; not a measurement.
{"formula": "LiTl2U2S6", "space_group": "C2/m", "property": "electric field gradients and quadrupole couplings", "method": {"name": "r²SCAN+rVV10", "program": "dft", "known_error": "In our tests on 74 crystals, none a known magnet or with a U, 83 quadrupole couplings lay typically 10% from the measured ones, but small ones can be far off, and in four salts with nearly degenerate d orbitals Fe's Mössbauer splittings were mostly 1.6 to 3 times too large."}, "notes": ["The gradients are for atoms at rest. Vzz is the tensor's principal value of largest size. A coupling is the size of eQVzz/h, for the isotope's tabulated quadrupole moment Q (Stone, IAEA, INDC(NDS)-0833, 2021). A site's number counts its element's sites in the structure's order.", "Spin–orbit coupling is left out, which can move the gradients at and beside Tl and U. In our tests it moved some heavy elements' by next to nothing, and Bi's in Bi₂Se₃ by over half.", "We haven't compared a gradient at Tl with measurement, so the known error doesn't cover it.", "The gradients are those of the magnetic state, whose order, uneven filling of the orbitals or slight distortion can give a site a gradient or an asymmetry that the structure's symmetry forbids. Where it makes a site's atoms differ, the largest is given. An NQR line leaves out the hyperfine field of that order, which would split it.", "The remaining notes are on the crystal's structure and ground state.", "A partly filled 5f shell has several states in r²SCAN, and a calculation can end in one that is up to 0.1 eV per atom above the lowest, with another gap and another ranking of the magnetic orders.", "The ground state's moments on uranium are the spins alone, without the orbital moments that spin–orbit coupling brings. The real moments on uranium, and their order, may be quite different, or they may vanish.", "r²SCAN puts the filled 5f levels of uranium too high and the empty ones too low, which can close a gap.", "The ground state's two gaps alone don't show whether spin–orbit coupling has inverted the bands.", "r²SCAN+rVV10 can give a metal moments that are too large, or that the real one lacks, and can choose the wrong order."], "caution": "Some of these results are doubtful; see the notes after them.", "structure": {"cell": {"a": 6.824, "b": 11.919, "c": 7.674, "beta": 105.81}, "sites": [["Li", "2a", 0, 0, 0], ["Tl", "4h", 0, 0.1575, 0.5], ["U", "4g", 0, 0.334, 0], ["S", "4i", 0.28, 0, 0.8128], ["S", "8j", 0.2358, 0.1783, 0.1984]], "relaxed_in": "r²SCAN+rVV10", "starting_structure": "a calculated one from the Alexandria database"}, "values": {"sites": {"Li": {"Vzz_1e21_V_per_m2": -0.06, "asymmetry": 0.48, "Vzz_axis": "towards a neighbouring S", "isotope": "7Li", "quadrupole_coupling_size_MHz": 0.054, "highest_NQR_line_MHz": 0.028}, "Tl": {"Vzz_1e21_V_per_m2": -7.38, "asymmetry": 0.11}, "U": {"Vzz_1e21_V_per_m2": null}, "S1": {"Vzz_1e21_V_per_m2": 1.59, "asymmetry": 0.05, "isotope": "33S", "quadrupole_coupling_size_MHz": 2.67, "highest_NQR_line_MHz": 1.34}, "S2": {"Vzz_1e21_V_per_m2": -1.84, "asymmetry": 0.95, "isotope": "33S", "quadrupole_coupling_size_MHz": 3.09, "highest_NQR_line_MHz": 1.76}}}, "ground_state": {"method": "r²SCAN+rVV10", "program": "dft", "energy_above_hull_meV_per_atom": 18, "magnetic_order": "antiferromagnetic", "kind_of_order_is_decided_in_this_method": false}, "notes_on_the_results": {"notes": ["In 10²¹ V/m², Vzz comes out as +11.0 (asymmetry 0.33) at U. That isn't given as a value, since the f shell may be partly filled, and this calculation can't be relied on for which of its orbitals are filled.", "At Tl, S1 and S2, a coarser mesh of k-points may change the gradient by up to a quarter, or by 0.04 × 10²¹ V/m² where it is small.", "Where the asymmetry is near 1, Vzz's sign and axis say little.", "The remaining notes are on the crystal's structure and ground state.", "The magnetic order is undecided, since the lowest states are too close to rank with confidence.", "The ground state's bands, in r²SCAN+rVV10, touch or overlap only slightly, and that functional can close a real gap."]}, "run_times": {"this_property": ["r²SCAN+rVV10 single point with electric field gradients, 2 runs (22 atoms, spin-polarised): 6.1 min (180 k-points) and 8.3 min (360 k-points) on 16 vCPUs (Intel Xeon)."]}}